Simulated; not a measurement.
{"formula": "ScGaBr4", "space_group": "C2/m", "property": "refractive index and optical absorption", "method": {"name": "r²SCAN+rVV10 by independent particles, moved to HSE06's gap, without excitons, local fields, phonons or spin–orbit coupling", "program": "dft", "known_error": "In our tests on 54 crystals with direct gaps over 1.2 eV, it missed the refractive index measured below the gap by 3% on average, while Abbe numbers were about a quarter too high, and absorption near the edge was often only half the measured."}, "notes": ["Local fields would lower the index and the absorption most for light polarised perpendicular to its layers. In our tests on four layered semiconductors, that index less the one within the layers was 0.2 to 0.6 too high, so a large birefringence may be half the real one, and a small one many times too small or of the wrong sign.", "The onsets share the error of HSE06's gap. In our tests on 31 oxides and halides of Zn, Cd, Ga, In, Ge, Sn or Sb, HSE06's gap was nearly always narrower than the measured one, by 0.55 eV on average.", "Coordinates of k are in the reciprocal axes of the conventional cell.", "The remaining notes are on the crystal's structure and ground state.", "The gap of a halide in r²SCAN+rVV10 is typically 25 to 35% too narrow, by our tests."], "caution": "Some of these results are doubtful; see the notes after them.", "values": {"refractive_index_at_long_wavelengths": 2.14, "electronic_permittivity": 4.6, "refractive_index_at_589_nm": 2.3, "refractive_index_at_589_nm_by_polarisation": {"nearly perpendicular to the bc plane": 2.09, "along b": 2.25, "at 3° from c": 2.53}, "birefringence_at_long_wavelengths": 0.29, "birefringence_at_589_nm": 0.447, "abbe_number": null, "onset_of_direct_absorption_at_1_per_μm_eV": 2.88, "onset_above_band_gap_eV": 0.89, "onset_of_direct_absorption_at_10_per_μm_eV": 3.09, "direct_absorption_at_589_nm_per_μm": 0.016, "efficiency_of_an_ideal_solar_cell_0.5_μm_thick_by_direct_absorption_percent": 4.4}, "structure": {"cell": {"a": 14.05, "b": 3.941, "c": 7.621, "beta": 120.01}, "sites": [["Sc", "2a", 0, 0, 0], ["Ga", "2d", 0, 0.5, 0.5], ["Br", "4i", 0.1225, 0, 0.8364], ["Br", "4i", 0.3743, 0, 0.7441]], "relaxed_in": "r²SCAN+rVV10", "starting_structure": "a calculated one from the Alexandria database"}, "ground_state": {"method": "r²SCAN+rVV10", "program": "dft", "energy_above_hull_meV_per_atom": 88, "magnetic_order": "none"}, "notes_on_the_results": {"notes": ["Every transition is moved up by 0.70 eV, which makes the least direct gap 2.00 eV, as in HSE06. That is also its band gap.", "The transition across r²SCAN+rVV10's least direct gap, at the zone-boundary point k = (0, 0, 0.5), is forbidden or nearly so: its Kane energy 2|p|²/m is under 0.01 eV. The first transition at that point whose mean Kane energy is 1 eV or more lies 0.87 eV higher.", "Direct absorption that is under 1 per μm, but can still matter in a thick piece, begins at the least direct gap of 2.00 eV.", "Some polarisation reaches 1 per μm at 2.86 eV, and at 3.23 eV all of them do, a spread of 0.38 eV. The first polarisation lies along b and the last nearly perpendicular to the bc plane, 90° apart.", "Up to 9 eV, the mean ε₂, smoothed by 0.1 eV, has peaks of 5.5 at 3.3 eV, 4.5 at 5.1 eV and 8.4 at 6.7 eV.", "Light of 589 nm lies above the direct gap, so the index there is the real part of a complex one, which we haven't tested and which can change fast with the wavelength. The mean index rises by 0.1686 from 656 to 486 nm, for an Abbe number of 7.7, which doesn't count, since the crystal absorbs at or near those wavelengths.", "Sunlight (AM1.5G) offers 14.6 mA/cm² above the band gap of 2.00 eV, of which a film 500 nm thick on a mirror, with no reflection at its front, absorbs 2.9. With only the radiative loss of a perfect absorber with that gap, a film's efficiency would be 4.4%."]}, "run_times": {"this_property": ["HSE06 single point with band energies (6 atoms, 108 k-points, bands at 4 k-points): 10 s on 16 vCPUs (Intel Xeon).", "r²SCAN+rVV10 single point with independent-particle optics (6 atoms, 96 k-points, 48-point k-mesh for the optics, 64 bands, k·p interpolation between the k-points): 23 s on 4 vCPUs (AMD EPYC).", "r²SCAN+rVV10 single point with independent-particle optics (6 atoms, 96 k-points, 1 k-point for the optics, 16 empty bands): 14 s on 4 vCPUs (AMD EPYC).", "Together these used 5.1 vCPU-minutes."]}}